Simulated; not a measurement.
{"formula": "Sr3Pb3SnS8", "space_group": "R-3m", "property": "band gap", "method": {"name": "HSE06, without phonons or spin–orbit coupling, but for the values that name the coupling", "program": "dft", "known_error": "In our tests on 150 semiconductors to which it gave 1 to 4 eV, HSE06 missed the measured gap by 0.3 eV on average, and was up to about 1 eV too narrow in ionic ones."}, "notes": ["The change that spin–orbit coupling makes to the gap is from HSE06 made self-consistent with it.", "Coordinates of k are in the reciprocal axes of the conventional cell."], "structure": {"cell": {"a": 8.403, "c": 20.496}, "sites": [["Sr", "9d", 0.5, 0, 0.5], ["Pb", "9e", 0.5, 0, 0], ["Sn", "3b", 0, 0, 0.5], ["S", "6c", 0, 0, 0.2488], ["S", "18h", 0.1465, 0.8535, 0.5733]], "relaxed_in": "r²SCAN+rVV10", "starting_structure": "a calculated one from the Alexandria database"}, "values": {"band_gap_eV": 1.37, "gap_type": "indirect", "valence_top_at": "zone-boundary point k = (0, 0, 1.5)", "conduction_bottom_at": "Γ", "least_direct_gap_eV": 1.81, "least_direct_gap_at": "zone-boundary point k = (0, 0, 1.5)", "band_gap_with_spin_orbit_eV": 1.34, "least_direct_gap_with_spin_orbit_eV": 1.75}, "ground_state": {"method": "r²SCAN+rVV10", "program": "dft", "energy_above_hull_meV_per_atom": 52, "band_gap_eV": 0.85, "band_gap_with_spin_orbit_eV": 0.83, "magnetic_order": "none"}, "run_times": {"this_property": ["HSE06 single point with band energies (15 atoms, 50 k-points, bands at 1 k-point): 30 s on 16 vCPUs (Intel Xeon).", "HSE06 single point (15 atoms, 2×2×2 k-mesh): 11 s on 16 vCPUs (Intel Xeon).", "HSE06+SOC single point (15 atoms, 2×2×2 k-mesh): 74 s on 16 vCPUs (Intel Xeon).", "Together these used 31 vCPU-minutes."]}}